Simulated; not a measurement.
{"formula": "Ba2MnZrO6", "space_group": "Fm-3m", "property": "band gap and magnetic moments under pressure", "method": {"name": "r²SCAN+U (U = 1.7 eV on Mn), from cells of slightly less and more volume with the shape and atoms relaxed, at 0 K", "program": "dft", "known_error": "In our tests of r²SCAN on nine mostly stiff crystals without moments, the gap's dE/d ln V was on average 1.0 eV from the measured one and its dE/dP 7 meV per GPa, though a soft crystal's error per GPa can be many times that, and those tests say nothing of a magnet's slopes."}, "notes": ["The remaining notes are on the crystal's structure and ground state.", "In our tests on oxides, the gap in r²SCAN with a U missed measured ones by 0.5 eV on average, and was about as often too wide as too narrow.", "r²SCAN+U can choose the wrong magnetic order, or give one to a crystal that really has none."], "caution": "The crystal's structure or ground state is in some doubt; see the notes after the results.", "structure": {"cell": {"a": 8.082}, "sites": [["Ba", "8c", 0.25, 0.25, 0.25], ["Mn", "4a", 0, 0, 0], ["Zr", "4b", 0.5, 0.5, 0.5], ["O", "24e", 0.2398, 0, 0]], "relaxed_in": "r²SCAN+U (U = 1.7 eV on Mn)", "starting_structure": "a calculated one from the Alexandria database"}, "values": {"gap_slope_with_pressure_meV_per_GPa": 46.7, "gap_slope_with_log_volume_eV": -7.94, "least_direct_gap_slope_with_log_volume_eV": -7.94, "log_moment_slope_with_log_volume": 0.6, "hydrostatic_bulk_modulus_GPa": 170}, "ground_state": {"method": "r²SCAN+U", "program": "dft", "energy_above_hull_meV_per_atom": 37, "band_gap_eV": 2.34, "magnetic_order": "antiferromagnetic"}, "notes_on_the_results": {"notes": ["With 2% less and more volume (steps of 0.02 in ln V), and the shape and atoms relaxed, in the same magnetic order, the pressure changes by +3.56 and −3.24 GPa, which is a bulk modulus of 170 GPa.", "The r²SCAN+U gap changes by +160 meV when squeezed and by −158 meV when stretched, so dE/d ln V is −7.94 eV and dE/dP is 46.7 meV per GPa.", "The gap stays direct, so the least direct gap has nearly the same slope.", "The integral of the spin density's size, which is 0.35 μB per atom, changes by −1.13% when squeezed and by +1.27% when stretched, so d ln m/d ln V is 0.60.", "The remaining notes are on the crystal's structure and ground state.", "In rougher runs, whose k-points may differ, another magnetic order lies only 1.0 meV per Mn above the one that is given, and has a gap in r²SCAN+U that is about 0.5 eV narrower."]}, "run_times": {"this_property": ["r²SCAN+U relaxation in a fixed cell, 5 runs (20 atoms, 196 k-points, spin-polarised): from 15 s (1 step) to 30 s (3 steps) on 16 vCPUs (AMD EPYC), summing to 1.8 min.", "r²SCAN+U single point with band energies, 3 runs (20 atoms, 196 k-points, spin-polarised): from 13 s (bands at 20 k-points) to 18 s (bands at 26 k-points) on 16 vCPUs (AMD EPYC), summing to 48 s.", "Together these used 42 vCPU-minutes."]}}